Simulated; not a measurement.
{"formula": "RhAu3Zn4", "space_group": "P4/mmm", "property": "electric field gradients and quadrupole couplings", "method": {"name": "r²SCAN", "program": "dft", "known_error": "These runs use's own PAW data, which differ from the ground state's."}, "notes": ["The gradients are for atoms at rest. Vzz is the tensor's principal value of largest size. A coupling is the size of eQVzz/h, for the isotope's tabulated quadrupole moment Q (Stone, IAEA, INDC(NDS)-0833, 2021). A site's number counts its element's sites in the structure's order.", "Spin–orbit coupling is left out, which can move the gradients at and beside Au. In our tests it moved some heavy elements' by next to nothing, and Bi's in Bi₂Se₃ by over half."], "caution": "Some of these results are doubtful; see the notes after them.", "structure": {"cell": {"a": 3.1, "c": 12.489}, "sites": [["Rh", "1a", 0, 0, 0], ["Au", "1b", 0, 0, 0.5], ["Au", "2g", 0, 0, 0.2405], ["Zn", "2h", 0.5, 0.5, 0.1107], ["Zn", "2h", 0.5, 0.5, 0.3705]], "relaxed_in": "r²SCAN", "starting_structure": "a calculated one from the Alexandria database"}, "values": {"sites": {"Rh": {"Vzz_1e21_V_per_m2": 1.76, "asymmetry": 0.0}, "Au1": {"Vzz_1e21_V_per_m2": 5.44, "asymmetry": 0.0, "Vzz_axis": "along c", "isotope": "197Au", "quadrupole_coupling_size_MHz": 72.0, "highest_NQR_line_MHz": 36.0}, "Au2": {"Vzz_1e21_V_per_m2": -6.99, "asymmetry": 0.0, "Vzz_axis": "along c (towards a neighbouring Rh)", "isotope": "197Au", "quadrupole_coupling_size_MHz": 92.5, "highest_NQR_line_MHz": 46.2}, "Zn1": {"Vzz_1e21_V_per_m2": 1.07, "asymmetry": 0.0, "isotope": "67Zn", "quadrupole_coupling_size_MHz": 3.17, "highest_NQR_line_MHz": 0.951}, "Zn2": {"Vzz_1e21_V_per_m2": -0.31, "asymmetry": 0.0, "isotope": "67Zn", "quadrupole_coupling_size_MHz": 0.9, "highest_NQR_line_MHz": 0.27}}}, "ground_state": {"method": "r²SCAN", "program": "dft", "energy_above_hull_meV_per_atom": 23, "magnetic_order": "none"}, "notes_on_the_results": {"notes": ["By Löwdin's projections in the DFT code, Au1's d orbitals hold 9.79 electrons, and dxy + dx²−y² − (dxz + dyz)/2 − dz² is 0.00, with z along the axis of Vzz; Au2's d orbitals hold 9.78 electrons, and dxy + dx²−y² − (dxz + dyz)/2 − dz² is 0.00, with z along the axis of Vzz. These counts move charge from anions to cations, so they compare only between sites with like neighbours, and to about 0.03 electron. A positive imbalance makes Vzz more positive, but uneven p orbitals, which aren't counted, often outweigh it.", "The gradient at Au1 and Au2 is less sure than the known error says. Those of linear gold(I) were 11 to 38% too small, and those of square-planar gold(III) up to 1.9 mm/s off, most of all where the measured one is near zero.", "At Rh, Zn1 and Zn2, a coarser mesh of k-points may change the gradient by up to a quarter, or by 0.04 × 10²¹ V/m² where it is small."]}, "run_times": {"this_property": ["r²SCAN single point with electric field gradients (8 atoms, 3,380 k-points): 3.8 min on 4 vCPUs (Intel Xeon).", "r²SCAN single point with electric field gradients on a coarser k-mesh as a check (8 atoms, 1,536 k-points): 31 s on 4 vCPUs (Intel Xeon).", "r²SCAN single point (8 atoms, 726 k-points): 19 s on 4 vCPUs (AMD EPYC).", "Together these used 19 vCPU-minutes."]}}